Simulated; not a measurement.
{"formula": "K2Mn2C12O12·2H2O", "space_group": "P2_1/c", "property": "altermagnetism and spin splitting", "method": {"name": "r²SCAN+rVV10", "program": "dft", "known_error": "Its classing of a given order agreed with a second analysis for all 137 antiferromagnets in our tests, so it is as sure as the calculated order and structure."}, "notes": ["The remaining notes are on the crystal's structure and ground state.", "Without a U, the gap in r²SCAN+rVV10 of a compound with moments on an open d shell can be several times too narrow.", "r²SCAN+rVV10 can choose the wrong magnetic order, or give one to a crystal that really has none."], "values": {"is_altermagnet": false, "largest_spin_moment_within_a_sphere_μB": 4.11, "best_other_order_less_best_altermagnet_meV_per_magnetic_atom": -2.1}, "structure": {"cell": {"a": 8.354, "b": 10.812, "c": 9.303, "beta": 118.49}, "sites": [["K", "4e", 0.1153, 0.1746, 0.1238], ["Mn", "4e", 0.4161, 0.5967, 0.6825], ["H", "4e", 0.3724, 0.1132, 0.4796], ["H", "4e", 0.4154, 0.2522, 0.524], ["C", "4e", 0.0529, 0.5618, 0.9], ["C", "4e", 0.1162, 0.6167, 0.7872], ["C", "4e", 0.1212, 0.0108, 0.6685], ["C", "4e", 0.173, 0.5536, 0.0674], ["C", "4e", 0.2441, 0.0314, 0.8487], ["C", "4e", 0.3443, 0.6286, 0.1325], ["O", "4e", 0.0355, 0.7067, 0.7002], ["O", "4e", 0.2051, 0.522, 0.4479], ["O", "4e", 0.2473, 0.5557, 0.7873], ["O", "4e", 0.3242, 0.7346, 0.0702], ["O", "4e", 0.3733, 0.1074, 0.8873], ["O", "4e", 0.3879, 0.1744, 0.5615], ["O", "4e", 0.4938, 0.587, 0.2417]], "relaxed_in": "r²SCAN+rVV10", "starting_structure": "a measured one from the Crystallography Open Database"}, "ground_state": {"method": "r²SCAN+rVV10", "program": "dft", "energy_above_hull_meV_per_atom": 127, "magnetic_order": "antiferromagnetic"}, "notes_on_the_results": {"notes": ["In the calculated order, spins are opposed in all of the Mn–Mn pairs at 4.73 Å and in all at 5.58 Å. The real crystal's pattern can be another.", "It isn't an altermagnet, since an inversion takes one spin's atoms to the other's, which makes the two spins' bands the same at every k-point. Of the orders that were searched, the best altermagnet lies 2.1 meV per Mn higher. That compares the best order of each sort on the structure and k-points of the search's rougher runs, and so leaves out what each gains by relaxing."]}}